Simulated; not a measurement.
{"material": "amorphous Ga₀.₈Mg₀.₂O₁.₀₂N₀.₂₅ on 4H-SiC", "family": "amorphous insulators on GaN and silicon carbide", "design": {"channel": "4H-SiC", "host": "Ga", "guest": "Mg", "share": 0.2, "nitrogen": 0.2}, "what": "one periodic stack of amorphous Ga₀.₈Mg₀.₂O₁.₀₂N₀.₂₅ and 4H-SiC(0001), with two interfaces", "formula": "Ga44Mg11C120H24N16O65Si120", "method": "Quenched from the melt with the learned potential PET-MAD, and partly relaxed in r²SCAN with the channel's inner planes held. The barriers use this stack's line-up, HSE06 edges for the channel, and dielectric-dependent PBE0 edges for the vibrating glass. The channel is two mirrored halves, whose backs are capped with hydrogen and face each other across a gap.", "check_against_measurements": {"summary": "Barriers for holes were compared with 18 photoemission values from three groups, mostly of simple oxides on GaN. A change of insulator within one group's values was 0.63 eV off, against 1.03 eV for predicting no change, but among the metal oxides alone it was hardly better than predicting no change. Barriers for electrons failed the same check (1.6 eV off, no better than no change), and oxynitrides, the interface's own dipole and the other properties are unchecked.", "properties": {"barrier for holes": {"bar": "missed, with an error in a change of 0.63 eV, where 0.5 was allowed and predicting no change gives 1.03", "least_change_taken_as_resolved": "0.65 eV"}}, "failed": {"barrier for electrons": "an error in a change of 1.63 eV, against a bar of 0.50 and 1.60 for predicting no change"}}, "known_limit": "Against 12 measured cases on GaN and SiC, ten of this method's conduction edges were within about 0.8 eV, as often high as low. MgO's was about 3 eV too low, and that of an oxide of Al and Ti 1.5 eV too high. So a change in the barrier for electrons between insulators was no better than predicting none.", "caveats": ["By our own rule, a cell is partly crystallised if its cations' strongest Bragg peak is over half a perfect crystal's. Glassy ones have 0.15 to 0.4 of it, and some lie between.", "The hybrid's gaps of these glasses can miss those of real films by about 2 eV either way. Silica's is 9.9 eV against a measured 8.9 (Afanas'ev and Stesmans, 2000), and MgO's barriers on GaN are 2.3 eV for holes and 0.1 for electrons, against a measured 1.2 and 2.8 (Supardan and colleagues, 2019)."], "quench_ps": 14.1, "partly_crystallised": false, "strongest_bragg_peak_of_the_cations": 0.189, "barriers_ev": {"electrons": -1.458, "holes": 2.305}, "r2scan_gap_at_one_k_point_ev": 1.249, "largest_force_left_ev_angstrom": 0.14, "structure_from_learned_potential": {"lattice_angstrom": [[9.228, 5.328, 0.0], [-9.228, 5.328, 0.0], [0.0, 0.0, 47.405]], "sites_fractional": [["Si", 0.0007, 0.4982, 0.5792], ["Si", 0.1664, 0.8309, 0.5797], ["Si", 1.0, 0.9993, 0.5795], ["Si", 0.1648, 0.3304, 0.5768], ["Si", 0.3334, 0.6668, 0.5773], ["Si", 0.3303, 0.1659, 0.5768], ["Si", 0.5002, 0.5019, 0.5786], ["Si", 0.6653, 0.8327, 0.5787], ["Si", 0.5006, 0.0016, 0.5765], ["Si", 0.6618, 0.3305, 0.5779], ["Si", 0.8305, 0.6679, 0.5794], ["Si", 0.8316, 0.1693, 0.5786], ["C", 0.1651, 0.6648, 0.5652], ["C", 0.3325, 0.999, 0.5646], ["C", 0.1639, 0.1641, 0.5642], ["C", 0.333, 0.499, 0.5648], ["C", 0.4999, 0.8339, 0.5645], ["C", 0.499, 0.3344, 0.5649], ["C", 0.6656, 0.6672, 0.5646], ["C", 0.8331, 0.0013, 0.566], ["C", 0.6664, 0.1679, 0.5644], ["C", 0.8321, 0.4992, 0.5666], ["C", 0.9995, 0.8326, 0.5661], ["C", 0.9983, 0.3328, 0.5645], ["Si", 0.166, 0.6662, 0.5253], ["Si", 0.3328, 0.9993, 0.525], ["Si", 0.1655, 0.1656, 0.5248], ["Si", 0.3335, 0.4999, 0.525], ["Si", 0.5001, 0.8334, 0.5249], ["Si", 0.5001, 0.3339, 0.525], ["Si", 0.6666, 0.667, 0.5252], ["Si", 0.8336, 0.0003, 0.5257], ["Si", 0.6669, 0.167, 0.5247], ["Si", 0.8333, 0.5001, 0.5257], ["Si", 0.9998, 0.8333, 0.5258], ["Si", 0.9994, 0.3331, 0.525], ["C", 0.1667, 0.5, 0.5118], ["C", 0.3333, 0.8333, 0.5118], ["C", 0.1667, 1.0, 0.5118], ["C", 0.3333, 0.3333, 0.5118], ["C", 0.5, 0.6667, 0.5118], ["C", 0.5, 0.1667, 0.5118], ["C", 0.6667, 0.5, 0.5118], ["C", 0.8333, 0.8333, 0.5118], ["C", 0.6667, 1.0, 0.5118], ["C", 0.8333, 0.3333, 0.5118], ["C", 0.0, 0.6667, 0.5118], ["C", 0.0, 0.1667, 0.5118], ["Si", 0.1667, 0.5, 0.4719], ["Si", 0.3333, 0.8333, 0.4719], ["Si", 0.1667, 1.0, 0.4719], ["Si", 0.3333, 0.3333, 0.4719], ["Si", 0.5, 0.6667, 0.4719], ["Si", 0.5, 0.1667, 0.4719], ["Si", 0.6667, 0.5, 0.4719], ["Si", 0.8333, 0.8333, 0.4719], ["Si", 0.6667, 1.0, 0.4719], ["Si", 0.8333, 0.3333, 0.4719], ["Si", 0.0, 0.6667, 0.4719], ["Si", 0.0, 0.1667, 0.4719], ["C", 0.1667, 0.6667, 0.4586], ["C", 0.3333, 0.0, 0.4586], ["C", 0.1667, 0.1667, 0.4586], ["C", 0.3333, 0.5, 0.4586], ["C", 0.5, 0.8333, 0.4586], ["C", 0.5, 0.3333, 0.4586], ["C", 0.6667, 0.6667, 0.4586], ["C", 0.8333, 0.0, 0.4586], ["C", 0.6667, 0.1667, 0.4586], ["C", 0.8333, 0.5, 0.4586], ["C", 0.0, 0.8333, 0.4586], ["C", 0.0, 0.3333, 0.4586], ["Si", 0.1667, 0.6667, 0.4187], ["Si", 0.3333, 0.0, 0.4187], ["Si", 0.1667, 0.1667, 0.4187], ["Si", 0.3333, 0.5, 0.4187], ["Si", 0.5, 0.8333, 0.4187], ["Si", 0.5, 0.3333, 0.4187], ["Si", 0.6667, 0.6667, 0.4187], ["Si", 0.8333, 0.0, 0.4187], ["Si", 0.6667, 0.1667, 0.4187], ["Si", 0.8333, 0.5, 0.4187], ["Si", 0.0, 0.8333, 0.4187], ["Si", 0.0, 0.3333, 0.4187], ["C", 1.0, 0.5, 0.4056], ["C", 0.1667, 0.8333, 0.4056], ["C", 0.0, 0.0, 0.4056], ["C", 0.1667, 0.3333, 0.4056], ["C", 0.3333, 0.6667, 0.4056], ["C", 0.3333, 0.1667, 0.4056], ["C", 0.5, 0.5, 0.4056], ["C", 0.6667, 0.8333, 0.4056], ["C", 0.5, 1.0, 0.4056], ["C", 0.6667, 0.3333, 0.4056], ["C", 0.8333, 0.6667, 0.4056], ["C", 0.8333, 0.1667, 0.4056], ["Si", 1.0, 0.5, 0.3656], ["Si", 0.1667, 0.8333, 0.3656], ["Si", 0.0, 0.0, 0.3656], ["Si", 0.1667, 0.3333, 0.3656], ["Si", 0.3333, 0.6667, 0.3656], ["Si", 0.3333, 0.1667, 0.3656], ["Si", 0.5, 0.5, 0.3656], ["Si", 0.6667, 0.8333, 0.3656], ["Si", 0.5, 1.0, 0.3656], ["Si", 0.6667, 0.3333, 0.3656], ["Si", 0.8333, 0.6667, 0.3656], ["Si", 0.8333, 0.1667, 0.3656], ["C", 0.1667, 0.6667, 0.3523], ["C", 0.3333, 0.0, 0.3523], ["C", 0.1667, 0.1667, 0.3523], ["C", 0.3333, 0.5, 0.3523], ["C", 0.5, 0.8333, 0.3523], ["C", 0.5, 0.3333, 0.3523], ["C", 0.6667, 0.6667, 0.3523], ["C", 0.8333, 0.0, 0.3523], ["C", 0.6667, 0.1667, 0.3523], ["C", 0.8333, 0.5, 0.3523], ["C", 0.0, 0.8333, 0.3523], ["C", 0.0, 0.3333, 0.3523], ["H", 0.1667, 0.6667, 0.3298], ["H", 0.3333, 0.0, 0.3298], ["H", 0.1667, 0.1667, 0.3298], ["H", 0.3333, 0.5, 0.3298], ["H", 0.5, 0.8333, 0.3298], ["H", 0.5, 0.3333, 0.3298], ["H", 0.6667, 0.6667, 0.3298], ["H", 0.8333, 0.0, 0.3298], ["H", 0.6667, 0.1667, 0.3298], ["H", 0.8333, 0.5, 0.3298], ["H", 0.0, 0.8333, 0.3298], ["H", 0.0, 0.3333, 0.3298], ["Si", 0.0023, 0.5028, 0.001], ["Si", 0.1648, 0.8353, 0.0009], ["Si", 0.9999, 0.002, 0.9999], ["Si", 0.1699, 0.3368, 0.9996], ["Si", 0.3331, 0.6715, 0.9997], ["Si", 0.333, 0.1684, 0.9995], ["Si", 0.5033, 0.5038, 0.9975], ["Si", 0.6652, 0.8358, 0.9975], ["Si", 0.5016, 0.003, 0.0022], ["Si", 0.6671, 0.3369, 0.9983], ["Si", 0.8374, 0.6724, 0.0002], ["Si", 0.8366, 0.1681, 0.0001], ["C", 0.1668, 0.6689, 0.0135], ["C", 0.3328, 0.0022, 0.0139], ["C", 0.1677, 0.1698, 0.0131], ["C", 0.336, 0.5042, 0.0118], ["C", 0.4997, 0.8342, 0.0136], ["C", 0.5006, 0.3361, 0.0122], ["C", 0.6674, 0.6694, 0.012], ["C", 0.8325, 0.0009, 0.0128], ["C", 0.6708, 0.1713, 0.0128], ["C", 0.835, 0.5025, 0.0131], ["C", 0.0015, 0.8375, 0.0139], ["C", 0.0025, 0.3354, 0.0133], ["Si", 0.1668, 0.6671, 0.0533], ["Si", 0.3329, 0.0005, 0.0534], ["Si", 0.1669, 0.1673, 0.0529], ["Si", 0.3343, 0.5007, 0.0524], ["Si", 0.5001, 0.833, 0.0531], ["Si", 0.5004, 0.3342, 0.0524], ["Si", 0.6664, 0.667, 0.0522], ["Si", 0.8327, 0.9997, 0.0527], ["Si", 0.6679, 0.168, 0.0529], ["Si", 0.8332, 0.5002, 0.0529], ["Si", 0.0001, 0.8342, 0.0533], ["Si", 0.0003, 0.3333, 0.0532], ["C", 0.1667, 0.5, 0.0663], ["C", 0.3333, 0.8333, 0.0663], ["C", 0.1667, 1.0, 0.0663], ["C", 0.3333, 0.3333, 0.0663], ["C", 0.5, 0.6667, 0.0663], ["C", 0.5, 0.1667, 0.0663], ["C", 0.6667, 0.5, 0.0663], ["C", 0.8333, 0.8333, 0.0663], ["C", 0.6667, 1.0, 0.0663], ["C", 0.8333, 0.3333, 0.0663], ["C", 0.0, 0.6667, 0.0663], ["C", 0.0, 0.1667, 0.0663], ["Si", 0.1667, 0.5, 0.1062], ["Si", 0.3333, 0.8333, 0.1062], ["Si", 0.1667, 1.0, 0.1062], ["Si", 0.3333, 0.3333, 0.1062], ["Si", 0.5, 0.6667, 0.1062], ["Si", 0.5, 0.1667, 0.1062], ["Si", 0.6667, 0.5, 0.1062], ["Si", 0.8333, 0.8333, 0.1062], ["Si", 0.6667, 1.0, 0.1062], ["Si", 0.8333, 0.3333, 0.1062], ["Si", 0.0, 0.6667, 0.1062], ["Si", 0.0, 0.1667, 0.1062], ["C", 0.1667, 0.6667, 0.1195], ["C", 0.3333, 0.0, 0.1195], ["C", 0.1667, 0.1667, 0.1195], ["C", 0.3333, 0.5, 0.1195], ["C", 0.5, 0.8333, 0.1195], ["C", 0.5, 0.3333, 0.1195], ["C", 0.6667, 0.6667, 0.1195], ["C", 0.8333, 0.0, 0.1195], ["C", 0.6667, 0.1667, 0.1195], ["C", 0.8333, 0.5, 0.1195], ["C", 0.0, 0.8333, 0.1195], ["C", 0.0, 0.3333, 0.1195], ["Si", 0.1667, 0.6667, 0.1594], ["Si", 0.3333, 0.0, 0.1594], ["Si", 0.1667, 0.1667, 0.1594], ["Si", 0.3333, 0.5, 0.1594], ["Si", 0.5, 0.8333, 0.1594], ["Si", 0.5, 0.3333, 0.1594], ["Si", 0.6667, 0.6667, 0.1594], ["Si", 0.8333, 0.0, 0.1594], ["Si", 0.6667, 0.1667, 0.1594], ["Si", 0.8333, 0.5, 0.1594], ["Si", 0.0, 0.8333, 0.1594], ["Si", 0.0, 0.3333, 0.1594], ["C", 1.0, 0.5, 0.1725], ["C", 0.1667, 0.8333, 0.1725], ["C", 0.0, 0.0, 0.1725], ["C", 0.1667, 0.3333, 0.1725], ["C", 0.3333, 0.6667, 0.1725], ["C", 0.3333, 0.1667, 0.1725], ["C", 0.5, 0.5, 0.1725], ["C", 0.6667, 0.8333, 0.1725], ["C", 0.5, 1.0, 0.1725], ["C", 0.6667, 0.3333, 0.1725], ["C", 0.8333, 0.6667, 0.1725], ["C", 0.8333, 0.1667, 0.1725], ["Si", 1.0, 0.5, 0.2125], ["Si", 0.1667, 0.8333, 0.2125], ["Si", 0.0, 0.0, 0.2125], ["Si", 0.1667, 0.3333, 0.2125], ["Si", 0.3333, 0.6667, 0.2125], ["Si", 0.3333, 0.1667, 0.2125], ["Si", 0.5, 0.5, 0.2125], ["Si", 0.6667, 0.8333, 0.2125], ["Si", 0.5, 1.0, 0.2125], ["Si", 0.6667, 0.3333, 0.2125], ["Si", 0.8333, 0.6667, 0.2125], ["Si", 0.8333, 0.1667, 0.2125], ["C", 0.1667, 0.6667, 0.2258], ["C", 0.3333, 0.0, 0.2258], ["C", 0.1667, 0.1667, 0.2258], ["C", 0.3333, 0.5, 0.2258], ["C", 0.5, 0.8333, 0.2258], ["C", 0.5, 0.3333, 0.2258], ["C", 0.6667, 0.6667, 0.2258], ["C", 0.8333, 0.0, 0.2258], ["C", 0.6667, 0.1667, 0.2258], ["C", 0.8333, 0.5, 0.2258], ["C", 0.0, 0.8333, 0.2258], ["C", 0.0, 0.3333, 0.2258], ["H", 0.1667, 0.6667, 0.2483], ["H", 0.3333, 0.0, 0.2483], ["H", 0.1667, 0.1667, 0.2483], ["H", 0.3333, 0.5, 0.2483], ["H", 0.5, 0.8333, 0.2483], ["H", 0.5, 0.3333, 0.2483], ["H", 0.6667, 0.6667, 0.2483], ["H", 0.8333, 0.0, 0.2483], ["H", 0.6667, 0.1667, 0.2483], ["H", 0.8333, 0.5, 0.2483], ["H", 0.0, 0.8333, 0.2483], ["H", 0.0, 0.3333, 0.2483], ["N", 0.9919, 0.9551, 0.8551], ["Ga", 0.3393, 0.7066, 0.6844], ["N", 0.8264, 0.1763, 0.616], ["Ga", 0.1251, 0.2751, 0.7918], ["O", 0.0817, 0.7132, 0.8188], ["O", 0.0031, 0.4831, 0.6141], ["N", 0.1737, 0.8298, 0.6154], ["Ga", 0.3324, 0.1782, 0.7907], ["Ga", 0.7436, 0.5196, 0.7403], ["Ga", 0.7049, 0.3216, 0.7897], ["O", 0.5127, 0.2471, 0.7763], ["Ga", 0.8292, 0.3336, 0.9479], ["O", 0.5253, 0.5913, 0.81], ["Ga", 0.2403, 0.6197, 0.78], ["O", 0.1801, 0.5374, 0.7082], ["Ga", 0.5094, 0.7412, 0.8291], ["Ga", 0.4546, 0.2542, 0.8849], ["Ga", 0.9514, 0.7702, 0.8343], ["Mg", 0.447, 0.3062, 0.6967], ["N", 0.0197, 0.1958, 0.7199], ["O", 0.3643, 0.5732, 0.7608], ["Ga", 0.3302, 0.9822, 0.6976], ["N", 0.6942, 0.9028, 0.8243], ["O", 0.3825, 0.9337, 0.9199], ["Ga", 0.6957, 0.43, 0.8494], ["Ga", 0.793, 0.4241, 0.6899], ["Ga", 0.4583, 0.1996, 0.6374], ["O", 0.3393, 0.3969, 0.7063], ["Mg", 0.9811, 0.2881, 0.8877], ["O", 0.4713, 0.3662, 0.915], ["Ga", 0.6668, 0.523, 0.6392], ["N", 0.6597, 0.8316, 0.615], ["O", 0.1552, 0.7017, 0.7592], ["O", 0.061, 0.2876, 0.6634], ["Ga", 0.2957, 0.8721, 0.827], ["O", 0.2695, 0.5487, 0.9127], ["Mg", 0.9958, 0.4953, 0.826], ["O", 0.8108, 0.0072, 0.6598], ["O", 0.9978, 0.0072, 0.9657], ["O", 0.3241, 0.1673, 0.6109], ["O", 0.6052, 0.58, 0.743], ["Ga", 0.4345, 0.5605, 0.7254], ["Ga", 0.9659, 0.7316, 0.9357], ["Ga", 0.3927, 0.4428, 0.8347], ["Mg", 0.9683, 0.7981, 0.7019], ["O", 0.2715, 0.7904, 0.8652], ["Ga", 0.0927, 0.6353, 0.7232], ["Ga", 0.1335, 0.9529, 0.6378], ["N", 0.6742, 0.3418, 0.9623], ["Ga", 0.1336, 0.1019, 0.7329], ["N", 0.0015, 0.0017, 0.6166], ["O", 0.3843, 0.5963, 0.854], ["O", 0.2204, 0.2176, 0.7648], ["O", 0.9065, 0.3665, 0.9141], ["O", 0.1686, 0.3347, 0.9646], ["Ga", 0.1912, 0.0805, 0.8395], ["O", 0.5071, 0.5108, 0.6134], ["O", 0.936, 0.1155, 0.7831], ["O", 0.0562, 0.4732, 0.8646], ["O", 0.6493, 0.8418, 0.9641], ["O", 0.7116, 0.1708, 0.7678], ["Ga", 0.0935, 0.0515, 0.8936], ["Ga", 0.8359, 0.9864, 0.8514], ["Ga", 0.3318, 0.9993, 0.9513], ["O", 0.164, 0.8366, 0.966], ["Ga", 0.9962, 0.1663, 0.631], ["O", 0.4864, 0.7362, 0.7097], ["O", 0.8173, 0.1332, 0.8657], ["O", 0.8168, 0.6703, 0.6137], ["O", 0.6329, 0.348, 0.7163], ["O", 0.108, 0.4412, 0.796], ["O", 0.3034, 0.1241, 0.7149], ["O", 0.3253, 0.6795, 0.9646], ["O", 0.1562, 0.3243, 0.6112], ["O", 0.2119, 0.7806, 0.6952], ["Ga", 0.8294, 0.3462, 0.6341], ["O", 0.7989, 0.5795, 0.9171], ["O", 0.4749, 0.8556, 0.6571], ["Ga", 0.5006, 0.6685, 0.6364], ["O", 0.8539, 0.6062, 0.8571], ["O", 0.8557, 0.1824, 0.9645], ["N", 0.9015, 0.5888, 0.7138], ["O", 0.3264, 0.1557, 0.9648], ["O", 0.0083, 0.4996, 0.9656], ["Ga", 0.2402, 0.6036, 0.8766], ["Mg", 0.0722, 0.8211, 0.7779], ["Ga", 0.0139, 0.162, 0.9466], ["O", 0.4929, 0.0018, 0.9679], ["Ga", 0.6701, 0.1622, 0.8501], ["N", 0.2327, 0.9923, 0.8075], ["O", 0.5114, 0.012, 0.6118], ["O", 0.0945, 0.6744, 0.9154], ["Ga", 0.5583, 0.6597, 0.7738], ["N", 0.7693, 0.3349, 0.8262], ["O", 0.3357, 0.6654, 0.6118], ["Ga", 0.1557, 0.3601, 0.6979], ["O", 0.0386, 0.9036, 0.7383], ["O", 0.0804, 0.8973, 0.9137], ["Mg", 0.495, 0.8503, 0.9454], ["Mg", 0.5562, 0.1749, 0.7413], ["Mg", 0.591, 0.9867, 0.7958], ["O", 0.8967, 0.8061, 0.7983], ["Ga", 0.2376, 0.8892, 0.8943], ["N", 0.3326, 0.0278, 0.6584], ["Ga", 0.6666, 0.9931, 0.6332], ["Ga", 0.8658, 0.1511, 0.749], ["Mg", 0.919, 0.5301, 0.8924], ["O", 0.5015, 0.4986, 0.9627], ["O", 0.5098, 0.0245, 0.8305], ["O", 0.9838, 0.8707, 0.6648], ["Mg", 0.1779, 0.488, 0.633], ["O", 0.805, 0.4995, 0.7741], ["O", 0.7412, 0.0588, 0.7187], ["O", 0.8165, 0.4945, 0.6539], ["O", 0.6366, 0.2719, 0.8774], ["O", 0.3728, 0.7667, 0.8058], ["Ga", 0.8257, 0.8363, 0.6396], ["N", 0.2487, 0.2662, 0.8203], ["O", 0.8469, 0.6831, 0.9664], ["Mg", 0.3185, 0.3951, 0.9325], ["O", 0.4584, 0.983, 0.7255], ["N", 0.6411, 0.8621, 0.767], ["O", 0.5275, 0.3568, 0.6598], ["Ga", 0.3463, 0.8808, 0.6341], ["O", 0.6505, 0.3197, 0.6134], ["O", 0.6613, 0.6745, 0.6584], ["N", 0.0831, 0.2021, 0.9099], ["O", 0.805, 0.2692, 0.6743], ["O", 0.3343, 0.5685, 0.6606], ["Ga", 0.809, 0.9124, 0.7912], ["Ga", 0.5759, 0.9005, 0.7313], ["Ga", 0.6353, 0.4665, 0.9396], ["O", 0.5102, 0.3956, 0.854], ["Ga", 0.8722, 0.1436, 0.6881], ["Ga", 0.1654, 0.5882, 0.9398], ["N", 0.2777, 0.0831, 0.876]]}, "structure_after_r2scan": {"lattice_angstrom": [[9.228, 5.328, 0.0], [-9.228, 5.328, 0.0], [0.0, 0.0, 47.405]], "sites_fractional": [["Si", 0.0005, 0.4968, 0.5791], ["Si", 0.1665, 0.8296, 0.5798], ["Si", 0.9998, 0.9974, 0.5794], ["Si", 0.1647, 0.3289, 0.5768], ["Si", 0.3331, 0.6651, 0.5774], ["Si", 0.3303, 0.1649, 0.577], ["Si", 0.4999, 0.5, 0.5785], ["Si", 0.6648, 0.8308, 0.5787], ["Si", 0.5002, 0.0004, 0.5768], ["Si", 0.6618, 0.3295, 0.5777], ["Si", 0.8304, 0.6661, 0.5793], ["Si", 0.8313, 0.1675, 0.5784], ["C", 0.1651, 0.6636, 0.5654], ["C", 0.3324, 0.9981, 0.5648], ["C", 0.1638, 0.1628, 0.5643], ["C", 0.3327, 0.4977, 0.5649], ["C", 0.4995, 0.8329, 0.5647], ["C", 0.4987, 0.3329, 0.565], ["C", 0.6656, 0.6657, 0.5648], ["C", 0.8328, 0.9996, 0.566], ["C", 0.6659, 0.1664, 0.5645], ["C", 0.8322, 0.4981, 0.5666], ["C", 0.9992, 0.8309, 0.5662], ["C", 0.9982, 0.3314, 0.5645], ["Si", 0.166, 0.666, 0.5253], ["Si", 0.3329, 0.9993, 0.525], ["Si", 0.1656, 0.1654, 0.5248], ["Si", 0.3334, 0.4996, 0.525], ["Si", 0.4999, 0.8332, 0.5249], ["Si", 0.5, 0.3336, 0.525], ["Si", 0.6665, 0.6667, 0.5252], ["Si", 0.8335, 0.0, 0.5256], ["Si", 0.6668, 0.1667, 0.5247], ["Si", 0.8333, 0.4999, 0.5256], ["Si", 0.9999, 0.8331, 0.5257], ["Si", 0.9994, 0.3329, 0.5249], ["C", 0.1667, 0.5, 0.5118], ["C", 0.3333, 0.8333, 0.5118], ["C", 0.1667, 1.0, 0.5118], ["C", 0.3333, 0.3333, 0.5118], ["C", 0.5, 0.6667, 0.5118], ["C", 0.5, 0.1667, 0.5118], ["C", 0.6667, 0.5, 0.5118], ["C", 0.8333, 0.8333, 0.5118], ["C", 0.6667, 1.0, 0.5118], ["C", 0.8333, 0.3333, 0.5118], ["C", 0.0, 0.6667, 0.5118], ["C", 0.0, 0.1667, 0.5118], ["Si", 0.1667, 0.5, 0.4719], ["Si", 0.3333, 0.8333, 0.4719], ["Si", 0.1667, 1.0, 0.4719], ["Si", 0.3333, 0.3333, 0.4719], ["Si", 0.5, 0.6667, 0.4719], ["Si", 0.5, 0.1667, 0.4719], ["Si", 0.6667, 0.5, 0.4719], ["Si", 0.8333, 0.8333, 0.4719], ["Si", 0.6667, 1.0, 0.4719], ["Si", 0.8333, 0.3333, 0.4719], ["Si", 0.0, 0.6667, 0.4719], ["Si", 0.0, 0.1667, 0.4719], ["C", 0.1667, 0.6667, 0.4586], ["C", 0.3333, 0.0, 0.4586], ["C", 0.1667, 0.1667, 0.4586], ["C", 0.3333, 0.5, 0.4586], ["C", 0.5, 0.8333, 0.4586], ["C", 0.5, 0.3333, 0.4586], ["C", 0.6667, 0.6667, 0.4586], ["C", 0.8333, 0.0, 0.4586], ["C", 0.6667, 0.1667, 0.4586], ["C", 0.8333, 0.5, 0.4586], ["C", 0.0, 0.8333, 0.4586], ["C", 0.0, 0.3333, 0.4586], ["Si", 0.1667, 0.6667, 0.4187], ["Si", 0.3333, 0.0, 0.4187], ["Si", 0.1667, 0.1667, 0.4187], ["Si", 0.3333, 0.5, 0.4187], ["Si", 0.5, 0.8333, 0.4187], ["Si", 0.5, 0.3333, 0.4187], ["Si", 0.6667, 0.6667, 0.4187], ["Si", 0.8333, 0.0, 0.4187], ["Si", 0.6667, 0.1667, 0.4187], ["Si", 0.8333, 0.5, 0.4187], ["Si", 0.0, 0.8333, 0.4187], ["Si", 0.0, 0.3333, 0.4187], ["C", 1.0, 0.5, 0.4056], ["C", 0.1667, 0.8333, 0.4056], ["C", 0.0, 0.0, 0.4056], ["C", 0.1667, 0.3333, 0.4056], ["C", 0.3333, 0.6667, 0.4056], ["C", 0.3333, 0.1667, 0.4056], ["C", 0.5, 0.5, 0.4056], ["C", 0.6667, 0.8333, 0.4056], ["C", 0.5, 1.0, 0.4056], ["C", 0.6667, 0.3333, 0.4056], ["C", 0.8333, 0.6667, 0.4056], ["C", 0.8333, 0.1667, 0.4056], ["Si", 1.0, 0.5, 0.3656], ["Si", 0.1667, 0.8333, 0.3656], ["Si", 0.0, 0.0, 0.3656], ["Si", 0.1667, 0.3333, 0.3656], ["Si", 0.3333, 0.6667, 0.3656], ["Si", 0.3333, 0.1667, 0.3656], ["Si", 0.5, 0.5, 0.3656], ["Si", 0.6667, 0.8333, 0.3656], ["Si", 0.5, 1.0, 0.3656], ["Si", 0.6667, 0.3333, 0.3656], ["Si", 0.8333, 0.6667, 0.3656], ["Si", 0.8333, 0.1667, 0.3656], ["C", 0.1667, 0.6667, 0.3523], ["C", 0.3333, 0.0, 0.3523], ["C", 0.1667, 0.1667, 0.3523], ["C", 0.3333, 0.5, 0.3523], ["C", 0.5, 0.8333, 0.3523], ["C", 0.5, 0.3333, 0.3523], ["C", 0.6667, 0.6667, 0.3523], ["C", 0.8333, 0.0, 0.3523], ["C", 0.6667, 0.1667, 0.3523], ["C", 0.8333, 0.5, 0.3523], ["C", 0.0, 0.8333, 0.3523], ["C", 0.0, 0.3333, 0.3523], ["H", 0.1667, 0.6667, 0.3298], ["H", 0.3333, 0.0, 0.3298], ["H", 0.1667, 0.1667, 0.3298], ["H", 0.3333, 0.5, 0.3298], ["H", 0.5, 0.8333, 0.3298], ["H", 0.5, 0.3333, 0.3298], ["H", 0.6667, 0.6667, 0.3298], ["H", 0.8333, 0.0, 0.3298], ["H", 0.6667, 0.1667, 0.3298], ["H", 0.8333, 0.5, 0.3298], ["H", 0.0, 0.8333, 0.3298], ["H", 0.0, 0.3333, 0.3298], ["Si", 0.0018, 0.5015, 0.001], ["Si", 0.1638, 0.8336, 0.0008], ["Si", 0.9994, 0.0008, 0.9999], ["Si", 0.1693, 0.3356, 0.9997], ["Si", 0.3327, 0.67, 0.0], ["Si", 0.3327, 0.1675, 0.9996], ["Si", 0.503, 0.5024, 0.9978], ["Si", 0.6649, 0.8348, 0.9976], ["Si", 0.5013, 0.0021, 0.0022], ["Si", 0.6668, 0.3354, 0.9986], ["Si", 0.8363, 0.6708, 0.0003], ["Si", 0.836, 0.1665, 0.0003], ["C", 0.1663, 0.6678, 0.0134], ["C", 0.3323, 0.001, 0.0137], ["C", 0.1674, 0.1689, 0.013], ["C", 0.3357, 0.503, 0.0117], ["C", 0.4994, 0.8335, 0.0135], ["C", 0.5001, 0.3349, 0.0122], ["C", 0.667, 0.6683, 0.012], ["C", 0.8323, 0.9996, 0.0128], ["C", 0.6703, 0.1698, 0.0129], ["C", 0.8346, 0.5015, 0.013], ["C", 0.0008, 0.8362, 0.0138], ["C", 0.0022, 0.3346, 0.0133], ["Si", 0.1666, 0.6669, 0.0533], ["Si", 0.3326, 0.0001, 0.0533], ["Si", 0.1669, 0.1671, 0.0529], ["Si", 0.3342, 0.5005, 0.0525], ["Si", 0.5, 0.8327, 0.0531], ["Si", 0.5002, 0.3339, 0.0524], ["Si", 0.6664, 0.6669, 0.0523], ["Si", 0.8326, 0.9995, 0.0527], ["Si", 0.6679, 0.1677, 0.053], ["Si", 0.8332, 0.5, 0.0529], ["Si", 0.0001, 0.834, 0.0533], ["Si", 0.0003, 0.3332, 0.0532], ["C", 0.1667, 0.5, 0.0663], ["C", 0.3333, 0.8333, 0.0663], ["C", 0.1667, 1.0, 0.0663], ["C", 0.3333, 0.3333, 0.0663], ["C", 0.5, 0.6667, 0.0663], ["C", 0.5, 0.1667, 0.0663], ["C", 0.6667, 0.5, 0.0663], ["C", 0.8333, 0.8333, 0.0663], ["C", 0.6667, 1.0, 0.0663], ["C", 0.8333, 0.3333, 0.0663], ["C", 0.0, 0.6667, 0.0663], ["C", 0.0, 0.1667, 0.0663], ["Si", 0.1667, 0.5, 0.1062], ["Si", 0.3333, 0.8333, 0.1062], ["Si", 0.1667, 1.0, 0.1062], ["Si", 0.3333, 0.3333, 0.1062], ["Si", 0.5, 0.6667, 0.1062], ["Si", 0.5, 0.1667, 0.1062], ["Si", 0.6667, 0.5, 0.1062], ["Si", 0.8333, 0.8333, 0.1062], ["Si", 0.6667, 1.0, 0.1062], ["Si", 0.8333, 0.3333, 0.1062], ["Si", 0.0, 0.6667, 0.1062], ["Si", 0.0, 0.1667, 0.1062], ["C", 0.1667, 0.6667, 0.1195], ["C", 0.3333, 0.0, 0.1195], ["C", 0.1667, 0.1667, 0.1195], ["C", 0.3333, 0.5, 0.1195], ["C", 0.5, 0.8333, 0.1195], ["C", 0.5, 0.3333, 0.1195], ["C", 0.6667, 0.6667, 0.1195], ["C", 0.8333, 0.0, 0.1195], ["C", 0.6667, 0.1667, 0.1195], ["C", 0.8333, 0.5, 0.1195], ["C", 0.0, 0.8333, 0.1195], ["C", 0.0, 0.3333, 0.1195], ["Si", 0.1667, 0.6667, 0.1594], ["Si", 0.3333, 0.0, 0.1594], ["Si", 0.1667, 0.1667, 0.1594], ["Si", 0.3333, 0.5, 0.1594], ["Si", 0.5, 0.8333, 0.1594], ["Si", 0.5, 0.3333, 0.1594], ["Si", 0.6667, 0.6667, 0.1594], ["Si", 0.8333, 0.0, 0.1594], ["Si", 0.6667, 0.1667, 0.1594], ["Si", 0.8333, 0.5, 0.1594], ["Si", 0.0, 0.8333, 0.1594], ["Si", 0.0, 0.3333, 0.1594], ["C", 1.0, 0.5, 0.1725], ["C", 0.1667, 0.8333, 0.1725], ["C", 0.0, 0.0, 0.1725], ["C", 0.1667, 0.3333, 0.1725], ["C", 0.3333, 0.6667, 0.1725], ["C", 0.3333, 0.1667, 0.1725], ["C", 0.5, 0.5, 0.1725], ["C", 0.6667, 0.8333, 0.1725], ["C", 0.5, 1.0, 0.1725], ["C", 0.6667, 0.3333, 0.1725], ["C", 0.8333, 0.6667, 0.1725], ["C", 0.8333, 0.1667, 0.1725], ["Si", 1.0, 0.5, 0.2125], ["Si", 0.1667, 0.8333, 0.2125], ["Si", 0.0, 0.0, 0.2125], ["Si", 0.1667, 0.3333, 0.2125], ["Si", 0.3333, 0.6667, 0.2125], ["Si", 0.3333, 0.1667, 0.2125], ["Si", 0.5, 0.5, 0.2125], ["Si", 0.6667, 0.8333, 0.2125], ["Si", 0.5, 1.0, 0.2125], ["Si", 0.6667, 0.3333, 0.2125], ["Si", 0.8333, 0.6667, 0.2125], ["Si", 0.8333, 0.1667, 0.2125], ["C", 0.1667, 0.6667, 0.2258], ["C", 0.3333, 0.0, 0.2258], ["C", 0.1667, 0.1667, 0.2258], ["C", 0.3333, 0.5, 0.2258], ["C", 0.5, 0.8333, 0.2258], ["C", 0.5, 0.3333, 0.2258], ["C", 0.6667, 0.6667, 0.2258], ["C", 0.8333, 0.0, 0.2258], ["C", 0.6667, 0.1667, 0.2258], ["C", 0.8333, 0.5, 0.2258], ["C", 0.0, 0.8333, 0.2258], ["C", 0.0, 0.3333, 0.2258], ["H", 0.1667, 0.6667, 0.2483], ["H", 0.3333, 0.0, 0.2483], ["H", 0.1667, 0.1667, 0.2483], ["H", 0.3333, 0.5, 0.2483], ["H", 0.5, 0.8333, 0.2483], ["H", 0.5, 0.3333, 0.2483], ["H", 0.6667, 0.6667, 0.2483], ["H", 0.8333, 0.0, 0.2483], ["H", 0.6667, 0.1667, 0.2483], ["H", 0.8333, 0.5, 0.2483], ["H", 0.0, 0.8333, 0.2483], ["H", 0.0, 0.3333, 0.2483], ["N", 0.9885, 0.9436, 0.855], ["Ga", 0.3425, 0.6993, 0.6845], ["N", 0.8263, 0.173, 0.6162], ["Ga", 0.1215, 0.2634, 0.7924], ["O", 0.0778, 0.7028, 0.8191], ["O", 0.0028, 0.4801, 0.6142], ["N", 0.1737, 0.8276, 0.6157], ["Ga", 0.3294, 0.1681, 0.7917], ["Ga", 0.7427, 0.5096, 0.7406], ["Ga", 0.7039, 0.3086, 0.7896], ["O", 0.5097, 0.2354, 0.7775], ["Ga", 0.8285, 0.3308, 0.9483], ["O", 0.5207, 0.5789, 0.8102], ["Ga", 0.2365, 0.6075, 0.78], ["O", 0.1799, 0.5284, 0.7089], ["Ga", 0.5052, 0.7302, 0.829], ["Ga", 0.4513, 0.2451, 0.8855], ["Ga", 0.9465, 0.7585, 0.8344], ["Mg", 0.4467, 0.2947, 0.6965], ["N", 0.0223, 0.19, 0.7204], ["O", 0.3599, 0.5602, 0.7609], ["Ga", 0.3337, 0.9741, 0.6975], ["N", 0.6912, 0.8901, 0.8244], ["O", 0.3807, 0.9302, 0.92], ["Ga", 0.6915, 0.4162, 0.8495], ["Ga", 0.7924, 0.4164, 0.69], ["Ga", 0.4583, 0.1955, 0.6371], ["O", 0.3371, 0.3834, 0.7064], ["Mg", 0.9737, 0.2771, 0.888], ["O", 0.4724, 0.3616, 0.915], ["Ga", 0.6673, 0.5178, 0.6389], ["N", 0.6594, 0.8283, 0.6152], ["O", 0.1531, 0.6914, 0.7593], ["O", 0.0604, 0.2781, 0.6639], ["Ga", 0.2931, 0.8604, 0.8273], ["O", 0.2706, 0.5422, 0.913], ["Mg", 0.9917, 0.4847, 0.8266], ["O", 0.808, 0.0001, 0.6598], ["O", 0.9982, 0.0053, 0.9656], ["O", 0.3231, 0.1654, 0.6112], ["O", 0.6017, 0.567, 0.7434], ["Ga", 0.4311, 0.5475, 0.7255], ["Ga", 0.9665, 0.7252, 0.9367], ["Ga", 0.3887, 0.4321, 0.8352], ["Mg", 0.9569, 0.7895, 0.7021], ["O", 0.2702, 0.7811, 0.8655], ["Ga", 0.0933, 0.6295, 0.7228], ["Ga", 0.132, 0.9492, 0.6379], ["N", 0.673, 0.338, 0.9624], ["Ga", 0.1369, 0.0952, 0.7332], ["N", 0.9998, 0.9976, 0.6168], ["O", 0.381, 0.5869, 0.854], ["O", 0.2184, 0.2075, 0.7657], ["O", 0.9018, 0.3589, 0.914], ["O", 0.1675, 0.3339, 0.9644], ["Ga", 0.1883, 0.0686, 0.8403], ["O", 0.5069, 0.5072, 0.6134], ["O", 0.932, 0.105, 0.7833], ["O", 0.0544, 0.4633, 0.8649], ["O", 0.6495, 0.8399, 0.964], ["O", 0.7092, 0.1607, 0.7667], ["Ga", 0.0908, 0.0432, 0.8944], ["Ga", 0.8332, 0.9755, 0.8514], ["Ga", 0.3328, 0.9984, 0.9517], ["O", 0.1624, 0.8352, 0.9657], ["Ga", 0.9957, 0.1631, 0.6306], ["O", 0.4863, 0.7242, 0.7101], ["O", 0.8108, 0.119, 0.8662], ["O", 0.8173, 0.6666, 0.6139], ["O", 0.6322, 0.3389, 0.7166], ["O", 0.1059, 0.4303, 0.7965], ["O", 0.3133, 0.1154, 0.7175], ["O", 0.3255, 0.6776, 0.9647], ["O", 0.1554, 0.3214, 0.6113], ["O", 0.2169, 0.7733, 0.6956], ["Ga", 0.8294, 0.3428, 0.6338], ["O", 0.8001, 0.5743, 0.9173], ["O", 0.4724, 0.8496, 0.6575], ["Ga", 0.5008, 0.6636, 0.6361], ["O", 0.8504, 0.5928, 0.8568], ["O", 0.8547, 0.1801, 0.9645], ["N", 0.9006, 0.5812, 0.7142], ["O", 0.3259, 0.1546, 0.9647], ["O", 0.0074, 0.4975, 0.9654], ["Ga", 0.2381, 0.5939, 0.8772], ["Mg", 0.0695, 0.8098, 0.7781], ["Ga", 0.013, 0.1603, 0.9471], ["O", 0.4932, 0.0012, 0.9679], ["Ga", 0.6662, 0.1495, 0.8501], ["N", 0.2317, 0.9819, 0.8083], ["O", 0.511, 0.0104, 0.6125], ["O", 0.0976, 0.6684, 0.9155], ["Ga", 0.5532, 0.646, 0.774], ["N", 0.7659, 0.3211, 0.8263], ["O", 0.3362, 0.6628, 0.612], ["Ga", 0.156, 0.3527, 0.6978], ["O", 0.0374, 0.8964, 0.7383], ["O", 0.072, 0.8841, 0.9128], ["Mg", 0.4944, 0.8483, 0.9461], ["Mg", 0.5401, 0.1642, 0.7413], ["Mg", 0.5893, 0.9764, 0.7955], ["O", 0.8938, 0.7955, 0.7982], ["Ga", 0.2329, 0.8772, 0.895], ["N", 0.3333, 0.0258, 0.6589], ["Ga", 0.6667, 0.9899, 0.633], ["Ga", 0.8656, 0.1431, 0.749], ["Mg", 0.9205, 0.5254, 0.893], ["O", 0.502, 0.4966, 0.9627], ["O", 0.5076, 0.0111, 0.8304], ["O", 0.983, 0.8657, 0.6651], ["Mg", 0.1787, 0.4858, 0.6327], ["O", 0.8031, 0.4875, 0.7743], ["O", 0.748, 0.0376, 0.719], ["O", 0.8165, 0.489, 0.6543], ["O", 0.6304, 0.2582, 0.8771], ["O", 0.3683, 0.7543, 0.8056], ["Ga", 0.8252, 0.8322, 0.6393], ["N", 0.2439, 0.2542, 0.8211], ["O", 0.8434, 0.6788, 0.9663], ["Mg", 0.324, 0.3935, 0.934], ["O", 0.4631, 0.9741, 0.7254], ["N", 0.6364, 0.8478, 0.7674], ["O", 0.5287, 0.3516, 0.6599], ["Ga", 0.3456, 0.8777, 0.6343], ["O", 0.6513, 0.3186, 0.6134], ["O", 0.6617, 0.669, 0.6585], ["N", 0.0778, 0.1933, 0.9099], ["O", 0.8059, 0.262, 0.6751], ["O", 0.3339, 0.5604, 0.6607], ["Ga", 0.8052, 0.901, 0.7912], ["Ga", 0.577, 0.8892, 0.7315], ["Ga", 0.6364, 0.4638, 0.9402], ["O", 0.507, 0.3848, 0.8541], ["Ga", 0.8735, 0.1355, 0.6881], ["Ga", 0.1673, 0.5819, 0.9403], ["N", 0.2738, 0.0738, 0.8767]]}, "definitions": "The barrier for holes is the channel's valence edge less the insulator's, and that for electrons is the insulator's conduction edge less the channel's. By our own rule, the glass's valence edge passes over one filled level for every 20 anions, which in oxides usually puts it 0.2 to 0.7 eV under the highest, and with nitrogen can put it further. Its conduction edge passes over up to as many empty levels that are spread over fewer than ten atoms.", "run_times": ["r²SCAN and HSE06 on the channel's crystal (8 atoms): 8 s on 16 vCPUs (Intel Xeon).", "melt, quench and vibrations of the glass with PET-MAD, 6 runs (125 atoms): 1,481 to 2,695 s each on 4 vCPUs (AMD EPYC, Intel Xeon).", "r²SCAN relaxation of the glass in the DFT code, 6 runs (125 atoms): 164 to 1,038 s each on 16 vCPUs (AMD EPYC, Intel Xeon).", "levels of the glass in the DFT code, once with HSE06 and twice with dielectric-dependent PBE0, 6 runs (125 atoms): 477 to 850 s each on 16 vCPUs (AMD EPYC, Intel Xeon).", "melt and quench of the insulator on the channel with PET-MAD, 10 runs (304 atoms): 759 to 2,053 s each on 16 vCPUs (AMD EPYC, Intel Xeon).", "r²SCAN relaxation of the stack in the DFT code, 10 runs (400 atoms): 301 to 910 s each on 16 vCPUs (AMD EPYC, Intel Xeon)."]}